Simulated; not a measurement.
{"formula": "CaAgTaS4", "space_group": "Cmcm", "property": "lattice thermal conductivity", "of": {"temperature_K": 300}, "method": {"name": "the phonons' Boltzmann equation with three-phonon, four-phonon and isotope scattering, and wave-like tunnelling between branches, on forces from r²SCAN+rVV10", "program": "The DFT code, phono3py 4.13 and FourPhonon 1.3, with our own scripts for the force constants", "known_error": "In our test of r²SCAN near 300 K on 7 crystals with such strongly damped phonons, it was typically a factor of 1.4 from the measured value, and mostly too low."}, "notes": ["The crystal is taken as perfectly ordered, and any mixing of its elements on one kind of site, as in a solid solution, would usually lower the conductivity, and greatly if their masses differ widely.", "The conductivity is a mean over directions, for the perfect lattice as it is at 0 K, whether or not that survives to this temperature.", "The force constants were fitted to the forces in 100 randomly displaced supercells, with Born charges found by perturbation theory with r²SCAN.", "The strongest bonds set the cubic forces' share, which says little of a loosely held atom.", "The carriers' medians are weighted by the heat that each mode carries, and that of the free path needn't be the product of the other two. These medians follow whichever modes still carry the heat, so more scattering can raise them.", "Branches are counted from the lowest at each wavevector.", "The phonons' mesh has 630 wavevectors, and a listed mode's share of the heat is that of all its equivalent wavevectors together. The modes nearest Γ also stand for the longer waves that the mesh misses, so their shares, and those of the lowest frequencies, depend on the mesh. The four-phonon rates are sampled at random, so the lifetime and share of a mode that is scattered mostly that way can be far off.", "Tunnelling between branches is in the conductivity, and is left out of the shares of the heat and of the medians.", "An element's sites are numbered in the order in which the structure lists them.", "Wavevectors q are in the reciprocal axes of the conventional cell.", "The values leave out spin–orbit coupling.", "The remaining notes are on the crystal's structure and ground state.", "r²SCAN+rVV10 puts Cu's and Ag's filled d levels too high, so such a compound's gap is typically 0.6 to 1.1 eV too narrow, and can close."], "caution": "Some of these results are doubtful; see the notes after them.", "values": {"conductivity_W_per_m_K": 0.95, "conductivity_by_axis_W_per_m_K": {"a": 0.79, "b": 0.72, "c": 1.4}, "isotopically_pure_conductivity_W_per_m_K": 0.95, "conductivity_in_100_nm_grains_W_per_m_K": 0.85, "conductivity_by_axis_within_one_100_nm_grain_W_per_m_K": {"a": 0.67, "b": 0.65, "c": 1.2}, "frequency_below_which_heat_is_carried_in_100_nm_grains_cm-1": {"50%": 43, "90%": 168}, "percent_of_heat_by_the_lowest_three_branches_in_100_nm_grains": 43, "lattice_thermal_diffusivity_mm2_per_s": 0.63, "isochoric_heat_capacity_MJ_per_m3_K": 1.52, "heat_carriers": {"median_free_path_nm": 4.0, "median_speed_km_per_s": 1.5, "median_lifetime_ps": 2.5, "percent_of_heat_capacity_that_carries_half_the_heat": 3.1}, "frequency_below_which_heat_is_carried_cm-1": {"50%": 35, "90%": 155}, "percent_of_heat_by_frequency_cm-1": {"0 to 25": 35, "25 to 50": 27, "50 to 75": 13, "75 to 100": 6, "100 to 125": 4, "125 to 150": 3, "150 to 175": 5, "175 to 200": 1, "200 to 225": 1, "225 to 250": 1, "over 250": 4}, "percent_of_heat_by_branch": {"1": 20, "2": 21, "3": 9, "4": 5, "5": 3, "6": 5, "7 to 42": 37}, "modes_that_carry_the_most_heat": [{"branch": 2, "at": "q = (1/9, 1/5, 0)", "equivalent_wavevectors": 4, "frequency_cm-1": 20, "speed_km_per_s": 2.8, "lifetime_ps": 19, "percent_of_heat": 2.6}, {"branch": 2, "at": "q = (0, 0, 1/7)", "equivalent_wavevectors": 2, "frequency_cm-1": 12, "speed_km_per_s": 2.0, "lifetime_ps": 53, "percent_of_heat": 2.3}, {"branch": 2, "at": "q = (1/9, 0, 0)", "equivalent_wavevectors": 2, "frequency_cm-1": 9, "speed_km_per_s": 1.8, "lifetime_ps": 82, "percent_of_heat": 2.2}, {"branch": 1, "at": "q = (1/9, 0, 0)", "equivalent_wavevectors": 2, "frequency_cm-1": 7, "speed_km_per_s": 1.4, "lifetime_ps": 100, "percent_of_heat": 1.8}, {"branch": 2, "at": "q = (1/9, 0, 1/7)", "equivalent_wavevectors": 4, "frequency_cm-1": 16, "speed_km_per_s": 2.0, "lifetime_ps": 21, "percent_of_heat": 1.5}, {"branch": 1, "at": "q = (0, 0, 1/7)", "equivalent_wavevectors": 2, "frequency_cm-1": 9, "speed_km_per_s": 1.6, "lifetime_ps": 52, "percent_of_heat": 1.5}, {"branch": 2, "at": "q = (1/9, 1/5, 1/7)", "equivalent_wavevectors": 8, "frequency_cm-1": 21, "speed_km_per_s": 2.0, "lifetime_ps": 12, "percent_of_heat": 1.5}, {"branch": 2, "at": "q = (0, 1/5, 0)", "equivalent_wavevectors": 2, "frequency_cm-1": 9, "speed_km_per_s": 1.4, "lifetime_ps": 66, "percent_of_heat": 1.4}], "heat_capacity_weighted_anharmonic_linewidth_percent_of_frequency": 6.4, "cubic_forces_at_classical_thermal_displacements_percent_of_harmonic": 20, "four_phonon_percent_of_heat_carrying_phonons_scattering": 22, "tunnelling_percent_of_conductivity": 26}, "structure": {"cell": {"a": 7.614, "b": 11.289, "c": 8.081}, "sites": [["Ag", "4c", 0, 0.3631, 0.25], ["Ca", "4a", 0, 0, 0], ["Ta", "4c", 0, 0.6385, 0.25], ["S", "8f", 0, 0.2487, 0.521], ["S", "8g", 0.2473, 0.5191, 0.25]], "relaxed_in": "r²SCAN+rVV10", "starting_structure": "a calculated one from the Alexandria database"}, "ground_state": {"method": "r²SCAN+rVV10", "program": "dft", "energy_above_hull_meV_per_atom": 78, "magnetic_order": "none"}, "notes_on_the_results": {"notes": ["The conductivity would be 24% higher without four-phonon scattering, and 2% lower in the relaxation-time approximation.", "Our own correction for the longest sound waves, which phono3py's mesh samples poorly, gives 7% of the conductivity.", "The grains' walls are taken to scatter every phonon. The conductivity in grains includes 0.25 W/(m K) of tunnelling, which was calculated again with the walls' scattering added to the modes' widths. The values by axis within one grain include tunnelling.", "Tunnelling isn't calculated again for the mean values without four-phonon scattering and with one isotope of each element, but is held at 0.25 W/(m K).", "By the fitted force constants, the lowest optical mode at Γ is 30 cm⁻¹, with 47% of its kinetic energy on Ag, 27% on S (15% on S1 and 11% on S2) and 21% on Ca; and the lowest mode of the waves that double the cell, at q = (1/2, 1/2, 0), is 5 cm⁻¹, moving the atoms mostly along c, with 67% of its kinetic energy on Ag and 22% on S (20% on S1). Under 40 cm⁻¹ the fit can be off by tens of cm⁻¹, and can hide a weak instability. A mode can be low because its atoms are heavy, so these shares needn't show which atom is held most loosely.", "At 300 K its phonons are strongly damped. Heat then also shifts their frequencies, which is left out, and can change the value by a third or more.", "In its harmonic spectrum, by frozen waves, a mode at Γ or on the zone's boundary is too soft, beside the calculation's noise, to be sure of its frequency or that it's real."]}, "run_times": {"this_property": ["Drawing of randomly displaced supercells: 1 s on 4 vCPUs (AMD EPYC).", "r²SCAN+rVV10 single point, 104 runs: from 9 s (42 atoms, 2×2×2 k-mesh) to 54 s (70 atoms, 12 k-points) on 16 vCPUs, summing to 32 min.", "r²SCAN DFPT permittivity and Born charges with their ground state (14 atoms, 48 k-points, further k-points of its own for the field's response): 18 s on 16 vCPUs (Intel Xeon).", "phono3py and FourPhonon, phonon Boltzmann transport with three-phonon scattering and randomly sampled four-phonon processes, after a fit of force constants to given forces (14 atoms, 630 three-phonon q-points): 6.8 min on 16 vCPUs (AMD EPYC).", "Together these used 10 vCPU-hours."]}}